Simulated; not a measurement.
{"film": "amorphous In–Ga–Zn oxide (In:Ga:Zn = 1:3:6)", "defect": "an oxygen vacancy", "method": "Plane-wave PAW DFT in VASP 6.6.1, with the potentials In_d, Ga_d_GW, Zn, O and H, at 450 eV, in a periodic amorphous cell of about 72 metal atoms, made self-consistent at the one k-point (¼, ¼, ¼). Each run begins with a rough one in PBEsol, which in a charged cell gives a BRMIX warning, as it starts from neutral atoms. Every run is a single point at a structure that r²SCAN relaxed in our DFT code, in a cell that a learned potential had quenched. A defect's structure is a minimum from a search about one site. It needn't be the lowest there, nor its charge the stable one. The cell has one defect for about 100 O, and a uniform background cancels any charge. Its O are matched to the perfect film's by the least movement, which also names any vacant site, and a distance from the defect is from the nearest of that site and its H. r²SCAN and LAK are meta-GGAs, and HSE06 is a screened hybrid. A quadrupole coupling, as NMR sees it, is C_Q = eQV_zz/h, where V_zz is the largest principal value in size of the electric field gradient at the nucleus, with the atoms at rest and no spin. η is that tensor's asymmetry, from 0 to 1, and near 1 the sign of C_Q means little. Q is 2.85783 for ²H, −25.58 for ¹⁷O, 772 for ¹¹⁵In, 107 for ⁷¹Ga and 122 for ⁶⁷Zn, in mb (Pyykkö, Mol. Phys. 116, 1328, 2018), the last good to 8%. The cores are frozen, so their polarisation is left out. The atoms described are any H, any hydroxyl's O, the nearest metal to any H on metal and, where electrons are trapped, the nearby metal or pair of metals whose spheres gain most s electrons in r²SCAN. Beside an H, those must also match the metals that hold the electrons in our DFT code. If that leaves no O or no metal, the most changed one is added, which is that within 4 Å whose 1s level the defect moves most, up or down. In, Ga and Zn count as bonded to O within 2.65, 2.35 and 2.5 Å, and to H within 2.45, 2.2 and 2.25, and H to O within 1.3.", "film's_making": "The film is modelled by 8 cubic, periodic and stoichiometric cells of 154 atoms, with no surface and no hydrogen of their own. A learned potential cooled each from a melt, at 10 K/ps from 1,900 to 700 K, at no pressure. r²SCAN relaxed the cells to zero pressure, though a cube keeps a shear stress of about 1 GPa, and aged them: it put a vacancy (neutral, and +2) or a proton at each O, or a hydride beside each metal atom, relaxed, undid that and relaxed again, and kept any form that was over 0.04 eV lower with no O–O or metal–metal bond. A wider search can still find lower ones. A sputtered or ALD film isn't made so, and its structure may differ.", "known_errors": "Against PySCF's r²SCAN with all electrons in 11 small molecules, the gradients at In, Ga and Zn were on average 10 to 12% too small with the usual potentials, and 2 to 4% with semicore ones, which free the next s and p shells. With either they were about 4% too small at O, and 3% too large at H. In four cells of amorphous InGaZnO₄, semicore potentials raised In's by 10%, Ga's by 9% and Zn's by 4%. No value here is corrected for that. In five defects' cells with the usual potentials, a cutoff of 600 eV or four k-points moved an element's in r²SCAN by under 1% on average. No larger cell was tried, and no second code has repeated a film.", "lab_check": "Against seven measured couplings of Zn, Ga and O in crystalline oxides and hydroxides, r²SCAN's median miss was 20%, which misses our bar of 15%, LAK's 20% and HSE06's 18%. r²SCAN's were 20 to 26% too small at three Ga, 43% at the one Zn, and up to 17% too large at three O. With semicore potentials, which we tried afterwards, its median miss was 18%. We found none at In or H, or in a film.", "series": "Quadrupole couplings: oxygen vacancies in amorphous In–Ga–Zn oxide (In:Ga:Zn = 1:3:6)", "cell": {"name": "cell 1, site 99", "atoms_with_no_defect": "In7 Ga21 Zn42 O84", "side_Å": 12.53, "film's_density_g/cm³": 5.44}, "charge": "0", "metals_about_the_vacant_site_in_the_perfect_film": "Zn4", "atoms_within_4_Å_of_the_defect_or_described_below,_by_their_numbers_in_this_cell,_xyz_in_Å": "the vacant site: 0.00 0.00 0.00; Zn 40: -1.49 -0.55 0.23; Zn 55: 0.05 0.92 -1.39; Zn 52: 0.85 -1.51 -0.48; Zn 43: 1.20 0.33 1.39; O 96: 2.60 -0.66 -0.04; Zn 65: -1.08 2.18 1.25; O 116: -2.54 1.01 0.86; O 128: -1.36 2.24 -1.33; O 101: -1.98 -1.88 -1.18; O 149: -0.32 1.09 2.77; O 119: 1.92 1.22 -2.00; O 80: -1.83 -1.52 1.90; O 112: 1.58 -1.34 2.38; O 126: 0.13 -3.18 0.40; O 130: 0.91 -2.11 -2.33; O 70: -0.20 0.18 -3.32; Zn 62: -1.06 -1.51 -2.84; O 77: 2.10 1.88 2.14; In 0: -0.03 -2.67 2.45; Zn 30: -3.20 1.64 -0.91; Zn 45: 3.59 0.75 -0.96; Zn 60: 1.68 -0.62 -3.40; In 1: -1.85 -0.14 3.53", "nuclei": [{"nucleus": "¹⁷O of atom 96", "is": "the most changed O within 4 Å", "neighbours_(and_how_many_O_each_metal_has)": "Ga at 1.86 Å (4 O), Zn at 1.95 Å (4 O), Zn at 2.00 Å (3 O), Zn at 2.24 Å (4 O)", "from_the_defect_Å": 2.69, "in_the_perfect_film": "Ga at 1.84 Å (4 O), Zn at 1.93 Å (4 O), Zn at 1.97 Å (4 O), Zn at 2.39 Å (5 O)", "moved_from_there_Å": 0.13, "in_the_perfect_film_in_r²SCAN": {"C_Q_MHz": 3.47, "η": 0.7}, "C_Q_MHz": {"r²SCAN": 3.23, "LAK": 3.03, "HSE06": 3.37}, "η": {"r²SCAN": 0.35, "LAK": 0.38, "HSE06": 0.33}}, {"nucleus": "⁶⁷Zn of atom 52", "is": "a metal with a share of the trapped electrons", "neighbours": "O at 1.95, 2.00 and 2.02 Å; nearest metal Zn at 2.62 Å", "from_the_defect_Å": 1.8, "in_the_perfect_film": "O at 1.95, 1.97, 2.00 and 2.01 Å; nearest metal Zn at 2.81 Å", "moved_from_there_Å": 0.24, "s_electrons_gained_in_r²SCAN": 0.05, "in_the_perfect_film_in_r²SCAN": {"C_Q_MHz": 14.9, "η": 0.77}, "C_Q_MHz": {"r²SCAN": 15.2, "LAK": 15.1, "HSE06": 14.9}, "η": {"r²SCAN": 0.6, "LAK": 0.61, "HSE06": 0.65}}], "other_atoms_within_4_Å": {"columns": "the atom (and its neighbours), its distance from the defect in Å, C_Q in MHz in the perfect film in r²SCAN, the same here in r²SCAN, LAK and HSE06, and η here in r²SCAN", "rows": ["Zn 40 (3 O, was 4 O) 1.60 -14.4 15.9 15.9 15.8 0.63", "Zn 55 (3 O, was 4 O) 1.66 24.6 -19.9 -19.8 -20.2 0.84", "Zn 43 (4 O, was 5 O) 1.87 22.3 -14.6 -14.7 -15.0 0.16", "Zn 65 (3 O) 2.74 45.1 45.5 46.3 46.3 0.71", "O 116 (Zn4) 2.87 2.76 3.05 2.99 3.06 0.09", "O 128 (Zn3) 2.93 4.37 4.21 3.98 4.35 0.98", "O 101 (GaZn3) 2.98 2.89 2.85 2.67 2.93 0.67", "O 149 (In2Zn2) 3.00 3.23 2.59 2.35 2.82 0.60", "O 119 (GaZn3) 3.02 2.65 2.77 2.55 2.92 0.37", "O 80 (In2Zn2) 3.04 -1.51 1.54 1.54 1.52 0.69", "O 112 (InGaZn) 3.16 4.17 3.88 3.67 4.03 0.89", "O 126 (InZn3) 3.21 2.28 2.59 2.47 2.66 0.38", "O 130 (GaZn3) 3.28 -2.27 -2.55 -2.40 -2.68 0.48", "O 70 (InZn3) 3.33 -3.54 -3.94 -3.70 -4.20 0.44", "Zn 62 (4 O) 3.39 19.9 22.1 22.7 22.6 0.69", "O 77 (InGaZn, was InGaZn2) 3.54 2.92 3.42 3.16 3.64 0.44", "In 0 (6 O) 3.62 -101 -118 -119 -125 0.38", "Zn 30 (4 O) 3.71 25.2 26.0 26.3 26.4 0.32", "Zn 45 (4 O) 3.79 -17.5 -17.4 -17.7 -18.1 0.37", "Zn 60 (5 O) 3.84 -20.5 -22.8 -23.3 -23.6 0.10", "In 1 (5 O) 3.98 266 -256 -253 -271 0.99"]}, "run_times": ["r²SCAN ground state, with core levels and field gradients, in VASP, 2 runs (153 to 154 atoms): 401 to 414 s each on 16 vCPUs (Intel Xeon).", "LAK ground state, with core levels and field gradients, in VASP (153 atoms): 661 s on 16 vCPUs (AMD EPYC).", "HSE06 ground state, with core levels and field gradients, in VASP (153 atoms): 2,354 s on 16 vCPUs (AMD EPYC)."]}